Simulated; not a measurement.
{"formula": "Hg5TeSe4", "space_group": "P3m1", "property": "a calculation that gave no result", "of": {"calculation": "the study of a defect", "settings": {"put": "vacancy", "on": "Te", "light": true}}, "method": {"name": "the study of a defect, for the crystal as relaxed in r²SCAN+rVV10", "program": "dft"}, "caution": "The crystal's structure or ground state is in some doubt; see the notes after the results.", "structure": {"cell": {"a": 4.396, "c": 36.018}, "sites": [["Hg", "1a", 0, 0, 0], ["Hg", "1a", 0, 0, 0.1952], ["Hg", "1a", 0, 0, 0.3903], ["Hg", "1a", 0, 0, 0.586], ["Hg", "1a", 0, 0, 0.7934], ["Hg", "1b", "1/3", "2/3", 0.0976], ["Hg", "1b", "1/3", "2/3", 0.2927], ["Hg", "1b", "1/3", "2/3", 0.4878], ["Hg", "1b", "1/3", "2/3", 0.6958], ["Hg", "1b", "1/3", "2/3", 0.903], ["Te", "1a", 0, 0, 0.6645], ["Te", "1a", 0, 0, 0.8717], ["Se", "1a", 0, 0, 0.0741], ["Se", "1a", 0, 0, 0.2693], ["Se", "1a", 0, 0, 0.4646], ["Se", "1b", "1/3", "2/3", 0.1717], ["Se", "1b", "1/3", "2/3", 0.367], ["Se", "1b", "1/3", "2/3", 0.5622], ["Se", "1b", "1/3", "2/3", 0.7693], ["Se", "1b", "1/3", "2/3", 0.9764]], "relaxed_in": "r²SCAN+rVV10", "starting_structure": "a calculated one from the Alexandria database"}, "ground_state": {"method": "r²SCAN+rVV10", "program": "dft", "energy_above_hull_meV_per_atom": 34, "magnetic_order": "none"}, "notes_on_the_results": {"notes": ["The crystal has no gap in HSE06, so its defects have no levels.", "The remaining notes are on the crystal's structure and ground state.", "The ground state's bands, in r²SCAN+rVV10, touch or overlap only slightly, and that functional can close a real gap."]}, "run_times": {"this_calculation": ["r²SCAN single point (20 atoms, 27 k-points): 13 s on 4 vCPUs (AMD EPYC 9R45).", "r²SCAN single point (20 atoms, 225 k-points): 31 s on 16 vCPUs (AMD EPYC).", "r²SCAN single point with band energies, 3 runs (20 atoms, 144 k-points): from 27 s (bands at 15 k-points) to 55 s (bands at 71 k-points) on 16 vCPUs (AMD EPYC), summing to 1.9 min.", "HSE06 single point with band energies (20 atoms, 36 k-points, bands at 1 k-point): 2.6 min on 32 vCPUs (AMD EPYC).", "Together these used 2.0 vCPU-hours."]}}